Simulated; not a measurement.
{"formula": "BaCuCmSe3", "space_group": "Cmcm", "property": "relaxed structure and formation energy", "method": {"name": "r²SCAN+rVV10", "program": "dft", "known_error": "On compounds of Pa to Cm in our tests, with or without rVV10, it missed over 50 measured formation enthalpies by 0.07 to 0.08 eV per atom and 147 volumes by 2.2% on average."}, "notes": ["DFT took every step of the relaxation. No distortion of lower symmetry was looked for, except any that an order of spins or orbitals brings, so the crystal may be unstable against one.", "The values with spin–orbit coupling rest on a further run, with no atom moved and the spins started along c. All the others leave it out. With Pa to Cm we haven't tested the coupling's effect on the formation energy against measurement, and it can differ much between functionals and between programs.", "The hull is built from a list of measured and predicted phases of these elements, in the same method. Most of those were relaxed by a learned potential and then loosely by DFT, which in a few left the potential's cell as it was.", "In our tests the cohesive energies of 22 transition metals missed by 0.4 eV per atom on average, and a compound carries its elements' errors in proportion.", "In our tests the cohesive energies of Th to Cm missed by up to 1 eV per atom.", "The density takes Cm's mass number as 247.", "A label such as Se1 counts that element's sites, in the structure's order.", "Nearly all the compounds of Cm from which the hull is built are copies of like elements' compounds, so a missing competing phase is likelier than usual.", "Curium has no stable isotope, so this crystal is radioactive.", "Its gap is called direct or indirect in the zone of the magnetic cell, which is twice as large as the crystal's primitive cell and folds its bands.", "The gap in r²SCAN+rVV10 is typically 20 to 30% too narrow, by our tests.", "With spin–orbit coupling a gap in r²SCAN+rVV10 is usually too narrow, so it needn't be nearer the real one than the gap without.", "r²SCAN+rVV10 can choose the wrong magnetic order, or give one to a crystal that really has none."], "caution": "Some of these results are doubtful; see the notes after them.", "values": {"formation_energy_eV_per_atom": -1.787, "energy_above_hull_meV_per_atom": 0, "cohesive_energy_eV_per_atom": 4.89, "band_gap_eV": 1.31, "gap_is_direct": false, "least_direct_gap_eV": 1.55, "density_g_per_cm3": 7.24, "volume_Å3_per_atom": 26.17, "magnetic_order": "antiferromagnetic", "kind_of_order_is_decided_in_this_method": true, "net_moment_μB_per_formula_unit": 0.0, "formation_energy_with_spin_orbit_eV_per_atom": -1.776, "band_gap_with_spin_orbit_eV": 1.2, "dimensions_of_bonding": 3, "is_polar": false, "nearest_neighbours_Å": {"Cu–Se": 2.45, "Cm–Se": 2.86, "Ba–Se": 3.24}, "neighbours": {"Ba": "8 Se (2 at 3.24, 4 at 3.32 and 2 at 3.72 Å) and 2 Cu at 3.72 Å", "Cu": "4 Se (2 at 2.45 and 2 at 2.53 Å) [CuSe₄ tetrahedron]", "Cm": "6 Se (2 at 2.86 and 4 at 2.92 Å) [CmSe₆ octahedron]", "Se1": "2 Cu at 2.53 Å (112° apart), 2 Cm at 2.86 Å and 2 Ba at 3.24 Å", "Se2": "1 Cu at 2.45 Å, 2 Cm at 2.92 Å and 3 Ba (2 at 3.32 and 1 at 3.72 Å)"}, "shortest_distances_of_other_pairs_Å": {"Cu–Cm": 3.44}, "lowest_mixture_of_other_formulas": [{"formula": "Ba2Cu2CmSe5", "space_group": "C2/m", "share_of_atoms": 0.556, "formation_energy_eV_per_atom": -1.586, "structure_is_by_analogy": true}, {"formula": "BaCm2Se4", "space_group": "Pnma", "share_of_atoms": 0.389, "formation_energy_eV_per_atom": -2.2, "structure_is_by_analogy": true}, {"formula": "Cu", "share_of_atoms": 0.056}], "energy_above_that_mixture_meV_per_atom": -50}, "structure": {"cell": {"a": 4.191, "b": 13.918, "c": 10.768}, "sites": [["Ba", "4c", 0, 0.2542, 0.25], ["Cu", "4c", 0, 0.533, 0.25], ["Cm", "4a", 0, 0, 0], ["Se", "4c", 0, 0.9317, 0.25], ["Se", "8f", 0, 0.3632, 0.5657]], "relaxed_in": "r²SCAN+rVV10", "before_relaxation": {"source": "a guess, made by putting other elements into another crystal's structure, with its cell estimated from like compounds, by learned potentials and a fit to DFT's volumes", "space_group": "Cmcm", "cell": {"a": 4.229, "b": 14.09, "c": 10.894}, "sites": [["Ba", "4c", 0, 0.2525, 0.25], ["Cu", "4c", 0, 0.5312, 0.25], ["Cm", "4a", 0, 0, 0], ["Se", "4c", 0, 0.9293, 0.25], ["Se", "8f", 0, 0.3639, 0.5693]]}}, "notes_on_the_results": {"notes": ["Through its 8 Se, Ba shares faces with 2 Ba, edges with 4 Ba, 3 Cu and 6 Cm, and corners with 4 Cu and 4 Cm. Through its 4 Se, Cu shares edges with 3 Ba and 4 Cm, and corners with 4 Ba and 2 Cu (Cu–Se–Cu 112°). Through its 6 Se, Cm shares edges with 6 Ba, 4 Cu and 2 Cm, and corners with 4 Ba and 2 Cm (Cm–Se–Cm 141°).", "The formation energy is relative to bcc Ba, fcc Cu, antiferromagnetic distorted double hcp Cm and trigonal Se.", "Another structure of this formula, one built by analogy with a form of BaLaCuSe₃, in space group Pnma, lies 1 meV per atom above the crystal, which counts as a tie, and has nearly the same volume.", "The relaxed crystal is itself among the listed phases, one built by analogy with a form of BaGdCuSe₃.", "Its band edges weren't searched for again with spin–orbit coupling, so its gap with that may be too wide."]}, "run_times": {"relaxation_and_ground_state": ["r²SCAN+rVV10 single point, 2 runs (12 atoms, spin-polarised): 1.9 min (80 k-points, light settings) and 4.4 min (48 k-points) on 4 vCPUs (Intel Xeon).", "r²SCAN+rVV10 single point, 13 runs (spin-polarised): from 29 s (12 atoms, 81 k-points, light settings) to 1.9 min (24 atoms, 72 k-points) on 16 vCPUs (Intel Xeon), summing to 13 min.", "r²SCAN+rVV10 relaxation (12 atoms, 81 k-points, spin-polarised, 7 steps): 2.8 min on 16 vCPUs (Intel Xeon).", "r²SCAN+rVV10 single point with band energies, 3 runs (24 atoms, spin-polarised): from 54 s (12 k-points, bands at 13 k-points) to 3.2 min (72 k-points, bands at 68 k-points) on 16 vCPUs (Intel Xeon), summing to 7.1 min.", "r²SCAN+rVV10+SOC single point with band energies (24 atoms, 12 k-points, bands at 13 k-points): 8.1 min on 16 vCPUs (AMD EPYC).", "Together these used 8.6 vCPU-hours."]}}